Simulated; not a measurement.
{"film": "Ir", "face": "Ir(211)", "precursor": "Ir(acac)3", "co_reactants": ["B2H6"], "abbreviations": {"Hacac": "acetylacetone (enol), C5H8O2", "acac": "acetylacetonate, C5H7O2"}, "about": "A calculated cycle of thermal atomic layer deposition (ALD), in growth on one face of the film itself, so it says nothing of nucleation on another material. Its values are calculated, and use a measurement only where they say so. The precursor and the process may never have been tried, and volatility wasn't calculated. * marks an adsorbed species, (g) a gas and (s) a solid. Formulas show which atoms are joined, and no multiple bonds.", "caveat": "In rev-vdW-DF2's tests of this slab with Cl, CO and an adatom, a finer k-mesh than the energies' moved an energy of adsorption by up to 0.008 eV (0.4%), a wider cell (where the site was the same) by 0.009 eV (0.5%), and more held layers by 0.02 eV (1.2%), where the percentages are of those energies' mean size.", "series": ["Thermal ALD on Ir(211) with B2H6, in which the metal's precursor changes", "Thermal ALD on Ir(211) from Ir(acac)3, in which the co-reactant changes", "Thermal ALD from Ir(acac)3 and B2H6, in which the film or its face changes"], "conditions": "Ir(acac)3 at 10 Pa for 2 s, then B2H6 at 100 Pa for 10 s, each followed by 5 s in vacuum. Single BH3 units are in equilibrium with larger molecules, which are taken to land as such units with no barrier.", "method": {"slab": "The slab was cut from the crystal at rev-vdW-DF2's lattice (a = 3.859 Å), and is 8.5 Å thick, with its lowest 50% of atoms held. It has (111) terraces three atoms wide, between (100) steps.", "dft": "Plane-wave PAW DFT in our DFT code. Each adsorbed fragment and each step was calculated alone on a slab about 11 to 14 Å wide. Learned potentials proposed poses and paths, and rev-vdW-DF2 gave the structures and the adsorbates' harmonic vibrations. r²SCAN+rVV10, optB88-vdW and RPBE are single points on those. optB88-vdW is close kin to rev-vdW-DF2, so their agreement shows little. RPBE has no dispersion, and can leave a molecule unbound on those structures, which acts as a false barrier to its landing, so its kinetics means little for bulky precursors.", "network": "The steps were listed by rule: the loss of each ligand, the scissions of small fragments, chosen transfers of H and of ligands, and the ways to volatile products. A step outside that list may be faster. A metal complex or silane that any of our cycles doses is taken only in the pose in which it lands, even where a step makes it on the face. Some have a form that is lower by 0.2 to about 2 eV, so such a step can be far too slow. A larger ligand breaks down only by the one or two routes that a rough search with the learned potential PET-MAD found easiest, and takes H in one order. That choice matters: for one Ru precursor, adding other cycles' carbon fragments cut the growth 7 to 600 times, and the precursor's own deposition thousands of times.", "rates": "Harmonic transition-state theory, on the adsorbates' own modes less a saddle's lowest, with those under 50 cm⁻¹ raised to that, and ideal gases with their full entropy. There's no tunnelling, and equivalent paths count once. Diffusion and a molecule's landing in its adsorbed state are assumed to have no barrier. An atom joins or leaves a solid, with no barrier, as a bare adatom. On a flat face a lone one usually lies well above the solid, so the last ligand may leave more easily at a real step or island. A metal atom can also do so with one of the face's O, as at a kink, and in a further run with one halogen. Either can give etching, which may or may not be real. Where DFT's layers of a compound film's own elements, or of Al or Zn, gather into islands, atoms also pass straight between those and the solids, which can speed etching as well as growth, though a step's values are a lone adatom's. Other atoms first have to leave theirs.", "simulation": "Our own mean-field rate equations, with 15 sites a nm² and nothing fitted to measurements, ran from the clean face for up to 100 cycles. Residues can go on building up for thousands, so even a growth that isn't marked as still changing may later fall, or stop. By-products never return, one with a metal, Si or B but no C or H leaves no faster than its vapour pressure in that functional allows (where it isn't also a reactant, and the calculated solids and 100 Pa of O2 can make it up; RPBE's is often many powers of ten above the others', and can give false etching), and the face keeps its structure. In a cycle, residues stay on top and block the face, and a solid that their chemical potentials favour is only noted. The precursor was also run by itself, on the steps that all its cycles on this face share, and once more with its metal's carbides, nitrides, oxides and phosphides free to grow and one atomic layer of the film within reach. Any carbon of its own can also become graphite, with no barrier, in a third such run, and in no other. In those three its own O, and its N except on a nitride, are crowded as its other fragments are. No other solid has a surface of its own, so the model can miss the growth of an oxide that ends a real window. The cycles ended sooner only where they repeated exactly, or were very slow to integrate. Any others are marked as still changing if their deposit varied by over 5% plus 0.005 atoms a nm² in the last 30, unless they swing. A swing's mean can depend on the time steps. Si or B that nothing takes up stays adsorbed, so its dose limits itself by assumption. Bare foreign adatoms that are under 1e-20 a site name no solid, unless the face also holds islands of them, or bare carbon chains.", "crowding": "A fragment's binding weakens as in DFT's layers of it, or of one with the same two or more atoms other than H, and steeply beyond the densest, which a small cell can make too sharp for a large ligand. Any other, and NH3, is raised by the layer's spreading pressure times its van der Waals footprint, and if it's volatile by at most its binding. Any attraction in DFT's layers is left out, unless single atoms gather into islands. A gas with a calculated vapour pressure counts as volatile above 1e-4 Pa, a sharp switch that can itself start or stop the growth. Only this cycle's own layers lend their curves, so another cycle on this face may crowd the same fragment differently. A molecule that may lie on top of the layer takes almost no room, so one that evaporates slowly can pile up past a layer. A metal complex's saddle is raised as its reactants are, and any other by the mean of its two sides. There are no hydrogen bonds between unlike species, so NH3 and H2O are hindered too much. In 5678 of our rev-vdW-DF2 calculations of a fragment or a saddle in a layer of another, made after this rule was chosen, the mean rise was 0.52 eV, and 0.80 eV by this rule, whose mean error was 0.50 eV (77% of the rises' mean size). 40% of those layers were of O, CO, Cl or F, and 75% on pure metals. A full layer can jam, since a step's products need their whole size in it, which can give a false lack of growth. Growth can be very sensitive to those sizes: making one residue 7% smaller cut one cycle's a hundredfold, and giving fragments that differ only in H their own sizes, in place of one, moved some onsets by over 200 K, in several functionals alike. The model also assumes that H crowds only H, that bare metal atoms crowd only each other, that a co-reactant's own O, N, halogen, Si, B, Al or Zn species crowd only each other (but for O beside a halide or oxide precursor), and that all the rest crowd each other. In DFT's layers those groups do crowd each other. The assumption stands in for a real layer's defects and for reactions on top of it, so the groups' amounts can add up to more than a real face holds. One further run has a single group. Where a layer was calculated in two cells, and its lone fragment binds more strongly in the wider one than in the narrower, that gain is left out, as is any smaller repulsion. B with one or two H or halogens and no layer of its own is assumed to be crowded as B is, since by its footprint a full layer of B could never leave."}, "checks_against_measurements": ["This model missed our pass mark against published processes (70% of each outcome right, and temperatures within 50 K, better than guessing their median and 75% in order). So did an earlier version, whose cases guided its changes. It ran at its own doses, on flat faces, and is fitted to no case, but wasn't built blind to any. Growth counted, self-limited or not, at any temperature that the paper tried, unless one foreign solid stayed favoured. The figures are rev-vdW-DF2's. Its new cases are too few for a pass. Of 6 processes that grew the metal, it grew it in 3, but all of those are just old cases with one more dose. In 6 that grew an oxide or a nitride, it grew no metal, but nothing else either. For 7 precursors, its temperatures of decomposition were a mean 219 K from the published ones (42% of the absolute temperature; +162 K with its sign), or 120 K (23%; +40 K) if their carbon can become graphite, against 85 K for guessing their median. Many of the published ones are only upper bounds, and one is disputed. On the old cases, which are no test of the changes, it grew the metal in 19 of the 24 that did (RPBE in 4, and rev-vdW-DF2 in 2 if every adsorbate crowds every other), and wrongly in 3 of the 11 that didn't. It was off by 78 K (16%; +58 K) in 18 lowest reported temperatures of growth, against 47 K for guessing, and by 267 K (50%; +255 K) in 8 of decomposition, or 126 K (24%; +37 K) with graphite, against 86 K. Temperatures outside 50 to 650 °C count as those ends, and without graphite 9 of the 15 precursors didn't decompose below 650 °C. Most of the processes that grew the metal burn the ligands of Ru, Rh or Ir, and none confirms the model's growth from a chloride, or of a silicide or an aluminide.", "Against the tabulated enthalpies of 26 whole reactions of 12 precursors (halides, carbonyls and RuO₄), for each molecule of precursor, the mean absolute error was 1.57 eV (47% of the mean size) in rev-vdW-DF2, 1.59 (47%) in r²SCAN+rVV10, 1.94 (57%) in optB88-vdW and 1.76 (52%) in RPBE. Every one was too far uphill in every method, so the methods' spread doesn't show this error. VASP repeated three of them in all but RPBE, and was a further 0.05 to 0.36 eV uphill (2% to 13% of the error). In rev-vdW-DF2, 93 differences between them of over 0.3 eV (5.1 on average) were 15% off, and 95% had the right sign. So rev-vdW-DF2 missed our pass mark (0.5 eV and 15%). For 3 that burn two precursors' ligands, the mean absolute error was 5.53 eV (8.9% of the mean size) in rev-vdW-DF2, 4.46 (7.1%) in r²SCAN+rVV10, 5.67 (9.1%) in optB88-vdW and 4.88 (7.8%) in RPBE. So rev-vdW-DF2 missed our pass mark (the same).", "Against 15 barriers of small molecules on Ru, Rh, Ir and NiAl, derived from measurements (three are those of functionals that match molecular beams, one of them RPBE), the mean absolute error was 0.41 eV (46% of the mean size) in rev-vdW-DF2, 0.50 (55%) in r²SCAN+rVV10, 0.35 (39%) in optB88-vdW and 0.16 (18%) in RPBE. On average rev-vdW-DF2 put the 7 from the gas 0.56 eV (77%) too low, the 5 splittings on the surface 0.29 eV (31%) too low and the 3 recombinations 0.28 eV (22%) too high. In rev-vdW-DF2, 29 differences between them of over 0.2 eV (0.87 on average) were 58% off, and 86% had the right sign. So rev-vdW-DF2 missed our pass mark (0.2 eV and 25%, with differences under 50% off and 85% right in sign). RPBE met it. Trends between faces are barely tested. No measured case had a halogen, a precursor or a large ligand, or was on Mo or a silicide.", "Against 9 binding energies of H, O and small molecules on Ru, Rh and Ir, derived from measurements, the mean absolute error was 0.33 eV (29% of the mean size) in rev-vdW-DF2, 0.49 (43%) in r²SCAN+rVV10, 0.33 (29%) in optB88-vdW and 0.29 (25%) in RPBE. In rev-vdW-DF2, all of them were too strong. RPBE's error is mostly that of NH₃ and two alkanes, which it binds too weakly or not at all. In rev-vdW-DF2, 7 differences between them of over 0.2 eV (0.61 on average) were 25% off, and 100% had the right sign. So rev-vdW-DF2 missed our pass mark (0.2 eV and 25%, with differences under 50% off and 85% right in sign). Trends between faces are barely tested. No measured case had a halogen, a precursor or a large ligand, or was on Mo or a compound."], "this_network": {"fragments": 66, "steps": {"with a saddle": 90, "with no saddle on their lowest proposed path": 4, "with an estimated top": 1}, "layers": 13}, "how_steps_are_given": "Each functional's list is the reaction energy and the barrier (electronic, in eV), and log10 of the rate constant per second at 200, 300 and 400 °C. All are for the bare face, and count from reactants that lie apart, so crowding changes them. A rate is the constant times each reactant's coverage, and a landing's is for one site at its dose's pressure. The bonds and the prefactor are rev-vdW-DF2's, and the prefactor goes with the electronic barrier at 300 °C. The lists of fastest steps rank only scissions, chosen transfers and desorption, and not additions or most other reverse steps, which may be faster.", "cycle": {"simulation": "rev-vdW-DF2's at 400 °C", "outcome": "no growth of Ir, with solid B favoured", "route": "A closed route for one unit of film, which doesn't run at any useful rate. It's pieced together from the commonest steps in any of that simulation's cycles, with a preference for taking up a co-reactant and for ordinary by-products.", "net": {"reaction": "Ir(acac)3(g) + 3/2 BH3(g) → Ir(s) + 3/2 BH2OC(CH3)(CHC(CH3)(O))(g) + 3/2 Hacac(g)", "electronic energy, and free energy at 200, 300 and 400 °C with each gas at 1 bar, in eV": {"rev-vdW-DF2": [-4.0, -4.51, -4.63, -4.74], "r²SCAN+rVV10": [-3.9, -4.41, -4.53, -4.65], "optB88-vdW": [-3.63, -4.14, -4.26, -4.37], "RPBE": [-4.08, -4.59, -4.71, -4.82]}, "agreement": "The functionals agree on the sign at 300 °C, where they differ by up to 0.45 eV, or 10% of its mean size.", "by_other_methods": {"about": "Enthalpy at 298 K, partly from measurement. The gases and the solid's free atoms are in each method, in Gaussians, with rev-vdW-DF2's vibrations. The atoms condense by their elements' measured enthalpies of sublimation (CRC Handbook, 2000), and a compound forms from its elements in rev-vdW-DF2. It has no spin–orbit coupling, whose lowering of a heavy atom would put deposition further downhill. No rate or simulation uses it. Against the tabulated enthalpies of 12 reductions of gaseous halides and oxides by H₂, the mean absolute error was 0.46 eV (20% of the mean size) in ωB97M-V, 0.55 (23%) in ωB97M(2) and 0.35 (15%) in CCSD(T). So ωB97M-V missed our pass mark (0.5 eV and 15%). On the 26 reactions by which the slabs' methods were checked, the mean absolute error was 0.72 eV (21% of the mean size) in ωB97M-V, 0.85 (25%) in ωB97M(2) and 0.32 (9.4%) in CCSD(T). On the 3 that burn ligands, the mean absolute error was 1.68 eV (2.7% of the mean size) in ωB97M-V, 1.68 (2.7%) in ωB97M(2) and 0.32 (2.1%) in CCSD(T) (on the 1 that gave a value). No scored case had Rh or Ir.", "enthalpy_at_25_°C_eV": {"ωB97M-V": -3.66, "ωB97M(2)": -2.98}}}, "doses": [{"dose": "Ir(acac)3", "sum": "Ir(acac)3(g) + 3/2 B* + 9/2 H* → Ir(s) + 3/2 BH2OC(CH3)(CHC(CH3)(O))(g) + 3/2 Hacac(g)", "steps": [{"step": "Ir(acac)3(g) → Ir(acac)3*", "rev-vdW-DF2": [-3.22, 0.0, 3.6, 3.5, 3.5], "r²SCAN+rVV10": [-3.99, 0.0, 3.6, 3.5, 3.5], "optB88-vdW": [-3.32, 0.0, 3.6, 3.5, 3.5], "RPBE": [-0.34, 0.0, -1.5, -2.0, -2.4]}, {"step": "Ir(acac)3* → Ir(CH3C(O)CC(CH3)O)(acac)2* + H*", "rev-vdW-DF2": [-1.62, 0.65, 6.8, 7.7, 8.3], "r²SCAN+rVV10": [-1.89, 0.43, 9.2, 9.6, 10.0], "optB88-vdW": [-1.47, 0.77, 5.5, 6.7, 7.4], "RPBE": [-0.4, 1.73, -4.7, -1.8, 0.3], "bonds_at_the_saddle": "C–H 1.43 Å", "log10_prefactor": 13.4}, {"step": "Ir(CH3C(O)CC(CH3)O)(acac)2* → Ir(acac)2* + CH3C(O)CC(CH3)O*", "rev-vdW-DF2": [-2.15, 0.33, 10.1, 10.6, 10.9], "r²SCAN+rVV10": [-2.28, 0.32, 10.2, 10.7, 11.0], "optB88-vdW": [-1.93, 0.43, 9.0, 9.7, 10.2], "RPBE": [-2.61, 0.32, 10.1, 10.6, 11.0], "bonds_at_the_saddle": "Ir–O 3.10 Å", "log10_prefactor": 13.5}, {"step": "Ir(acac)2* → Ir(acac)* + acac*", "rev-vdW-DF2": [-0.45, 0.56, 7.2, 8.2, 9.0], "r²SCAN+rVV10": [-0.45, 0.6, 6.7, 7.8, 8.6], "optB88-vdW": [-0.4, 0.45, 8.3, 9.2, 9.8], "RPBE": [-0.79, 0.57, 7.0, 8.1, 8.8], "bonds_at_the_saddle": "Ir–O 3.47 Å", "log10_prefactor": 13.1}, {"step": "Ir(acac)* + H* → Ir* + Hacac*", "note": "Its top is the highest of several saddles.", "rev-vdW-DF2": [0.44, 1.35, -0.9, 1.6, 3.3], "r²SCAN+rVV10": [0.55, 1.5, -2.5, 0.3, 2.2], "optB88-vdW": [0.43, 1.34, -0.8, 1.6, 3.4], "RPBE": [0.46, 1.54, -3.0, -0.1, 1.8], "bonds_at_the_saddle": "Ir–O 2.08 Å, O–H 1.37 Å", "log10_prefactor": 13.4}, {"step": "CH3C(O)CC(CH3)O* + H* → acac*", "rev-vdW-DF2": [0.38, 0.94, 3.1, 4.9, 6.1], "r²SCAN+rVV10": [0.44, 1.02, 2.3, 4.2, 5.5], "optB88-vdW": [0.37, 0.94, 3.1, 4.9, 6.1], "RPBE": [0.48, 0.99, 2.5, 4.4, 5.7], "bonds_at_the_saddle": "C–H 1.49 Å", "log10_prefactor": 13.1}, {"step": "acac* + H* → Hacac*", "times": "1/2", "rev-vdW-DF2": [0.59, 1.29, -0.5, 1.8, 3.5], "r²SCAN+rVV10": [0.67, 1.4, -1.7, 0.9, 2.7], "optB88-vdW": [0.58, 1.32, -0.8, 1.6, 3.3], "RPBE": [0.67, 1.44, -2.1, 0.5, 2.4], "bonds_at_the_saddle": "O–H 1.33 Å", "log10_prefactor": 13.2}, {"step": "Hacac* → Hacac(g)", "times": "3/2", "rev-vdW-DF2": [2.29, 2.29, -4.8, -0.7, 2.2], "r²SCAN+rVV10": [2.76, 2.76, -9.8, -4.8, -1.4], "optB88-vdW": [2.27, 2.27, -4.5, -0.5, 2.4], "RPBE": [0.8, 0.8, 11.1, 12.4, 13.1], "log10_prefactor": 19.5}, {"step": "B* + H* → BH*", "times": "3/2", "rev-vdW-DF2": [0.45, 0.69, 5.9, 7.2, 8.1], "r²SCAN+rVV10": [0.62, 0.85, 4.2, 5.8, 6.9], "optB88-vdW": [0.36, 0.64, 6.4, 7.6, 8.5], "RPBE": [0.4, 0.67, 6.1, 7.4, 8.3], "bonds_at_the_saddle": "B–H 1.26 Å", "log10_prefactor": 13.2}, {"step": "BH* + H* → BH2*", "times": "3/2", "rev-vdW-DF2": [0.86, 0.89, 3.6, 5.2, 6.4], "r²SCAN+rVV10": [0.9, 0.93, 3.1, 4.8, 6.1], "optB88-vdW": [0.82, 0.86, 4.0, 5.5, 6.7], "RPBE": [0.82, 0.86, 3.9, 5.5, 6.6], "bonds_at_the_saddle": "B–H 1.67 Å", "log10_prefactor": 13.1}, {"step": "acac* + BH2* → BH2OC(CH3)(CHC(CH3)(O))*", "times": "3/2", "note": "In DFT further bonds parted beyond its top.", "rev-vdW-DF2": [0.13, 0.93, 2.4, 4.1, 5.3], "r²SCAN+rVV10": [0.28, 1.08, 0.8, 2.9, 4.3], "optB88-vdW": [-0.01, 0.9, 2.7, 4.4, 5.6], "RPBE": [0.22, 1.19, -0.4, 1.9, 3.4], "bonds_at_the_saddle": "B–O 1.60 Å", "log10_prefactor": 12.3}, {"step": "BH2OC(CH3)(CHC(CH3)(O))* → BH2OC(CH3)(CHC(CH3)(O))(g)", "times": "3/2", "rev-vdW-DF2": [2.7, 2.7, -10.6, -5.6, -2.1], "r²SCAN+rVV10": [3.25, 3.25, -16.5, -10.5, -6.3], "optB88-vdW": [2.62, 2.62, -9.7, -4.9, -1.5], "RPBE": [1.13, 1.13, 6.0, 8.1, 9.6], "log10_prefactor": 18.1}, {"step": "Ir* → Ir(s)", "reaction_energy_eV": {"rev-vdW-DF2": -0.52, "r²SCAN+rVV10": -0.51, "optB88-vdW": -0.49, "RPBE": -0.47}}]}, {"dose": "B2H6", "sum": "3/2 BH3(g) → 3/2 B* + 9/2 H*", "steps": [{"step": "BH3(g) → BH3*", "times": "3/2", "rev-vdW-DF2": [-2.45, 0.0, 0.8, 2.4, 3.6], "r²SCAN+rVV10": [-2.79, 0.0, 0.1, 1.9, 3.2], "optB88-vdW": [-2.2, 0.0, 1.4, 2.9, 4.0], "RPBE": [-1.85, 0.0, 1.3, 2.9, 4.0]}, {"step": "BH3* → BH2* + H*", "times": "3/2", "note": "Its lowest proposed path had no saddle. Any further barrier is the height of a pose on that path over the lowest one. In DFT further bonds parted beyond its top.", "rev-vdW-DF2": [-0.77, 0.0, 13.0, 13.1, 13.1], "r²SCAN+rVV10": [-0.91, 0.0, 13.0, 13.1, 13.1], "optB88-vdW": [-0.74, 0.0, 13.0, 13.1, 13.1], "RPBE": [-0.8, 0.0, 13.0, 13.1, 13.1], "log10_prefactor": 13.1}, {"step": "BH2* → BH* + H*", "times": "3/2", "rev-vdW-DF2": [-0.86, 0.04, 13.0, 13.1, 13.1], "r²SCAN+rVV10": [-0.9, 0.03, 13.0, 13.1, 13.1], "optB88-vdW": [-0.82, 0.04, 13.0, 13.1, 13.1], "RPBE": [-0.82, 0.04, 13.0, 13.1, 13.1], "bonds_at_the_saddle": "B–H 1.67 Å", "log10_prefactor": 13.4}, {"step": "BH* → B* + H*", "times": "3/2", "rev-vdW-DF2": [-0.45, 0.24, 10.9, 11.3, 11.6], "r²SCAN+rVV10": [-0.62, 0.23, 11.0, 11.4, 11.6], "optB88-vdW": [-0.36, 0.28, 10.5, 10.9, 11.3], "RPBE": [-0.4, 0.27, 10.6, 11.0, 11.3], "bonds_at_the_saddle": "B–H 1.26 Å", "log10_prefactor": 13.4}]}]}, "competing_reactions": {"fastest_steps_of_each_reactant_and_ligand": {"Ir(acac)3*": [{"step": "Ir(acac)3* → Ir(CH3C(O)CC(CH3)O)(acac)2* + H*", "values": "as above"}, {"step": "Ir(acac)3* → Ir(acac)2* + acac*", "note": "Its top is the highest of several saddles.", "rev-vdW-DF2": [-3.38, 1.22, 1.1, 3.3, 4.9], "r²SCAN+rVV10": [-3.73, 1.22, 1.1, 3.3, 4.9], "optB88-vdW": [-3.03, 1.21, 1.3, 3.4, 4.9], "RPBE": [-2.54, 1.51, -2.0, 0.7, 2.7], "bonds_at_the_saddle": "Ir–O 2.03 Å", "log10_prefactor": 14.0}, {"step": "Ir(acac)3* + H* → Ir(acac)2* + Hacac*", "note": "Its top isn't a converged saddle, but is held where a learned potential's was.", "rev-vdW-DF2": [-2.79, 2.12, -7.9, -4.0, -1.3], "r²SCAN+rVV10": [-3.06, 2.26, -9.3, -5.2, -2.3], "optB88-vdW": [-2.45, 2.12, -7.8, -3.9, -1.2], "RPBE": [-1.86, 2.52, -12.1, -7.5, -4.3], "log10_prefactor": 14.7}, {"step": "Ir(acac)3* → Ir(acac)3(g)", "rev-vdW-DF2": [3.22, 3.22, -12.7, -6.7, -2.6], "r²SCAN+rVV10": [3.99, 3.99, -20.8, -13.5, -8.3], "optB88-vdW": [3.32, 3.32, -13.8, -7.6, -3.3], "RPBE": [0.34, 0.34, 13.0, 13.1, 13.1], "log10_prefactor": 21.6}], "BH3*": [{"step": "BH3* → BH2* + H*", "values": "as above"}, {"step": "BH3* → BH3(g)", "rev-vdW-DF2": [2.45, 2.45, -9.8, -5.3, -2.1], "r²SCAN+rVV10": [2.79, 2.79, -13.4, -8.3, -4.6], "optB88-vdW": [2.2, 2.2, -7.2, -3.1, -0.2], "RPBE": [1.85, 1.85, -3.5, 0.0, 2.4], "log10_prefactor": 16.3}], "acac*": [{"step": "acac* → CH3C(O)CC(CH3)O* + H*", "rev-vdW-DF2": [-0.38, 0.55, 8.3, 9.2, 9.8], "r²SCAN+rVV10": [-0.44, 0.57, 8.1, 9.0, 9.7], "optB88-vdW": [-0.37, 0.57, 8.2, 9.1, 9.7], "RPBE": [-0.48, 0.51, 8.8, 9.6, 10.1], "bonds_at_the_saddle": "C–H 1.49 Å", "log10_prefactor": 14.1}, {"step": "acac* → CH3C(CH)O* + CH3CO*", "rev-vdW-DF2": [-0.55, 0.65, 6.5, 7.7, 8.5], "r²SCAN+rVV10": [-0.6, 0.68, 6.2, 7.4, 8.3], "optB88-vdW": [-0.56, 0.64, 6.7, 7.8, 8.6], "RPBE": [-0.72, 0.66, 6.5, 7.6, 8.5], "bonds_at_the_saddle": "C–C 2.10 Å", "log10_prefactor": 13.4}]}, "the_precursor_alone": {"about": "One dose and purge of the precursor on the clean face at 400 °C, in rev-vdW-DF2's simulation.", "gases_given_off_less_taken_up_per_nm2": {"H2(g)": 8.7, "CO(g)": 5.0, "Ir(acac)3(g)": -0.83}, "left_on_each_nm2": {"C2*": 3.7}, "one_of_its_routes": "Ir(acac)3(g) → Ir(s) + 6 CO(g) + 21/2 H2(g) + 9/2 C2*", "steps": [{"step": "Ir(acac)3(g) → Ir(acac)3*", "values": "as above"}, {"step": "Ir(acac)3* → Ir(CH3C(O)CC(CH3)O)(acac)2* + H*", "values": "as above"}, {"step": "Ir(CH3C(O)CC(CH3)O)(acac)2* → Ir(acac)2* + CH3C(O)CC(CH3)O*", "values": "as above"}, {"step": "Ir(acac)2* → Ir(acac)* + acac*", "values": "as above"}, {"step": "Ir(acac)* → Ir(CH3C(O)CC(CH3)O)* + H*", "rev-vdW-DF2": [-0.35, 0.76, 6.5, 7.7, 8.6], "r²SCAN+rVV10": [-0.42, 0.81, 5.9, 7.3, 8.2], "optB88-vdW": [-0.22, 0.8, 6.1, 7.4, 8.3], "RPBE": [-0.04, 0.56, 8.6, 9.5, 10.1], "bonds_at_the_saddle": "C–H 1.51 Å", "log10_prefactor": 14.4}, {"step": "Ir(CH3C(O)CC(CH3)O)* → Ir* + CH3C(O)CC(CH3)O*", "note": "Its lowest proposed path only rose, with no saddle, so the barrier is a lower bound for that path.", "rev-vdW-DF2": [-0.19, 0.52, 6.5, 7.5, 8.3], "r²SCAN+rVV10": [-0.13, 0.63, 5.4, 6.6, 7.5], "optB88-vdW": [-0.3, 0.39, 7.9, 8.7, 9.3], "RPBE": [-0.65, 0.05, 11.5, 11.7, 11.8], "log10_prefactor": 12.2}, {"step": "acac* → CH3C(O)CC(CH3)O* + H*", "values": "as above"}, {"step": "CH3C(O)CC(CH3)O* → CH3C(O)CC(CH2)O* + H*", "times": "3", "rev-vdW-DF2": [-0.12, 0.86, 4.5, 5.8, 6.7], "r²SCAN+rVV10": [-0.32, 0.89, 4.1, 5.5, 6.5], "optB88-vdW": [0.01, 0.89, 4.2, 5.6, 6.6], "RPBE": [0.61, 1.15, 1.4, 3.2, 4.6], "bonds_at_the_saddle": "C–H 1.93 Å", "log10_prefactor": 13.4}, {"step": "CH3C(O)CC(CH2)O* → CH3C(O)CC(CH)O* + H*", "times": "3", "rev-vdW-DF2": [-0.3, 0.63, 7.4, 8.3, 9.0], "r²SCAN+rVV10": [-0.48, 0.54, 8.4, 9.1, 9.7], "optB88-vdW": [-0.16, 0.77, 5.9, 7.1, 8.0], "RPBE": [-0.13, 0.81, 5.5, 6.8, 7.7], "bonds_at_the_saddle": "C–H 1.43 Å", "log10_prefactor": 13.9}, {"step": "CH3C(O)CC(CH)O* → CH2C(O)CC(CH)O* + H*", "times": "3", "rev-vdW-DF2": [-0.44, 0.71, 6.0, 7.1, 7.9], "r²SCAN+rVV10": [-0.49, 0.65, 6.6, 7.6, 8.3], "optB88-vdW": [-0.41, 0.79, 5.1, 6.3, 7.2], "RPBE": [-0.4, 0.91, 3.8, 5.3, 6.3], "bonds_at_the_saddle": "C–H 1.37 Å", "log10_prefactor": 13.3}, {"step": "CH2C(O)CC(CH)O* → CH2C(O)CCO* + CH*", "times": "3", "rev-vdW-DF2": [-0.09, 1.33, 0.4, 2.8, 4.5], "r²SCAN+rVV10": [-0.07, 1.38, -0.2, 2.3, 4.1], "optB88-vdW": [-0.05, 1.35, 0.2, 2.6, 4.3], "RPBE": [-0.26, 1.31, 0.6, 3.0, 4.6], "bonds_at_the_saddle": "C–C 2.25 Å", "log10_prefactor": 14.5}, {"step": "CH2C(O)CCO* → CHC(O)CCO* + H*", "times": "3", "rev-vdW-DF2": [-0.11, 0.64, 8.2, 9.2, 9.9], "r²SCAN+rVV10": [-0.22, 0.67, 7.8, 8.9, 9.6], "optB88-vdW": [-0.02, 0.67, 7.8, 8.9, 9.6], "RPBE": [-0.21, 0.47, 10.0, 10.7, 11.2], "bonds_at_the_saddle": "C–H 1.48 Å", "log10_prefactor": 14.8}, {"step": "CHC(O)CCO* → CHC(C)O* + CO*", "times": "3", "rev-vdW-DF2": [-1.73, 0.51, 8.3, 9.2, 9.9], "r²SCAN+rVV10": [-1.87, 0.59, 7.5, 8.5, 9.3], "optB88-vdW": [-1.75, 0.46, 8.8, 9.6, 10.2], "RPBE": [-2.02, 0.45, 9.0, 9.8, 10.3], "bonds_at_the_saddle": "C–C 1.93 Å", "log10_prefactor": 13.7}, {"step": "CHC(C)O* → CCO* + CH*", "times": "3", "rev-vdW-DF2": [-0.02, 0.92, 4.3, 5.9, 7.1], "r²SCAN+rVV10": [-0.06, 0.97, 3.8, 5.5, 6.7], "optB88-vdW": [0.04, 0.9, 4.4, 6.1, 7.2], "RPBE": [0.0, 0.91, 4.3, 5.9, 7.1], "bonds_at_the_saddle": "C–C 2.20 Å", "log10_prefactor": 14.0}, {"step": "CCO* → CO* + C*", "times": "3", "rev-vdW-DF2": [-1.06, 0.35, 9.6, 10.2, 10.7], "r²SCAN+rVV10": [-1.23, 0.32, 9.9, 10.5, 10.9], "optB88-vdW": [-1.14, 0.31, 10.0, 10.6, 11.0], "RPBE": [-1.28, 0.14, 11.8, 12.0, 12.2], "bonds_at_the_saddle": "C–C 1.76 Å", "log10_prefactor": 13.3}, {"step": "CO* → CO(g)", "times": "6", "rev-vdW-DF2": [2.45, 2.45, -9.7, -5.3, -2.3], "r²SCAN+rVV10": [2.71, 2.71, -12.5, -7.6, -4.2], "optB88-vdW": [2.4, 2.4, -9.1, -4.8, -1.9], "RPBE": [2.14, 2.14, -6.4, -2.6, 0.1], "log10_prefactor": 16.2}, {"step": "CH* → C* + H*", "times": "3/2", "rev-vdW-DF2": [0.05, 0.94, 4.4, 6.0, 7.1], "r²SCAN+rVV10": [-0.08, 0.89, 4.9, 6.4, 7.4], "optB88-vdW": [0.09, 0.99, 3.9, 5.5, 6.7], "RPBE": [0.12, 0.99, 3.9, 5.5, 6.7], "bonds_at_the_saddle": "C–H 1.51 Å", "log10_prefactor": 14.2}, {"step": "CH* + C* → CHC*", "times": "9/2", "rev-vdW-DF2": [-0.23, 1.12, 1.4, 3.5, 4.9], "r²SCAN+rVV10": [-0.16, 1.18, 0.8, 3.0, 4.5], "optB88-vdW": [-0.19, 1.12, 1.4, 3.4, 4.9], "RPBE": [-0.15, 1.17, 0.9, 3.0, 4.5], "bonds_at_the_saddle": "C–C 2.28 Å", "log10_prefactor": 13.3}, {"step": "CHC* → C2* + H*", "times": "9/2", "rev-vdW-DF2": [0.2, 1.07, 3.0, 4.9, 6.1], "r²SCAN+rVV10": [0.09, 1.04, 3.3, 5.1, 6.3], "optB88-vdW": [0.26, 1.13, 2.4, 4.3, 5.7], "RPBE": [0.26, 1.14, 2.4, 4.3, 5.6], "bonds_at_the_saddle": "C–H 1.53 Å", "log10_prefactor": 14.3}, {"step": "2 H* → H2*, with no saddle by assumption", "times": "21/2", "note": "Many starts of H2* fell apart as they relaxed on the learned potential PET-MAD, so the simulation lets it split and rejoin with no saddle, beside any path that has one. DFT didn't test that.", "reaction_energy_eV": {"rev-vdW-DF2": 1.48, "r²SCAN+rVV10": 1.76, "optB88-vdW": 1.35, "RPBE": 1.31}}, {"step": "H2* → H2(g)", "times": "21/2", "rev-vdW-DF2": [0.06, 0.06, 11.6, 11.6, 11.5], "r²SCAN+rVV10": [0.07, 0.07, 11.5, 11.5, 11.4], "optB88-vdW": [0.07, 0.07, 11.4, 11.4, 11.4], "RPBE": [-0.02, 0.0, 12.4, 12.2, 12.1], "log10_prefactor": 12.1}, {"step": "Ir* → Ir(s)", "values": "as above"}]}, "by_thermodynamics": {"about": "Each reactant's most favourable overall reaction by itself or with the film, whatever its rate, among the calculated solids and this network's gases, by rev-vdW-DF2's free energy at 300 °C.", "Ir(acac)3": {"reaction": "Ir(acac)3(g) → Ir(s) + 27/4 C(s) + 3 CO2(g) + 21/4 CH4(g)", "electronic energy, and free energy at 200, 300 and 400 °C with each gas at 1 bar, in eV": {"rev-vdW-DF2": [-4.68, -9.81, -10.78, -11.72], "r²SCAN+rVV10": [-4.52, -9.65, -10.61, -11.55], "optB88-vdW": [-4.56, -9.69, -10.65, -11.59], "RPBE": [-5.51, -10.64, -11.61, -12.55]}, "agreement": "The functionals agree on the sign at 300 °C, where they differ by up to 1.00 eV, or 9% of its mean size."}, "B2H6": {"reaction": "2 Ir(s) + B2H6(g) → 2 IrB(s) + 3 H2(g)", "electronic energy, and free energy at 200, 300 and 400 °C with each gas at 1 bar, in eV": {"rev-vdW-DF2": [-0.9, -2.27, -2.48, -2.7], "r²SCAN+rVV10": [-0.87, -2.24, -2.45, -2.67], "optB88-vdW": [-0.77, -2.14, -2.35, -2.57], "RPBE": [-0.65, -2.02, -2.23, -2.45]}, "agreement": "The functionals agree on the sign at 300 °C, where they differ by up to 0.25 eV, or 11% of its mean size."}}, "decomposition_in_the_gas": {"method": "Single points in Gaussian bases in our DFT code, on PBE0-D3(BJ) structures, for the single steps that a search with the learned potential OrbMol-v2 found likeliest. Saddles have transition-state theory's rates, and bonds that break without one a ceiling, from rejoining at every collision. The rates are for 10 Pa of the vapour in 100 Pa of N2, and are forward ones alone, so less is lost where the products rejoin. Surfaces, chains and routes of several steps aren't counted, and can be far faster. Against 5 measured rates of silanes' and aluminium alkyls' eliminations at high pressure, the rates were off by a mean factor of 18.1 in ωB97M-V, 19.8 in PBE0-D3(BJ) and 86.0 in r²SCAN-D4. As free-energy barriers, in ωB97M-V, 8 differences between them of over 0.2 eV (0.68 on average) were 29% off, and 100% had the right sign. So ωB97M-V missed our pass mark (tenfold, with differences under 50% off and 85% right in sign). No transition metal's rate was checked, nor the slowing at low pressure. These rates aren't in the simulation.", "Ir(acac)3": {"fastest_at_400_°C": "Ir(acac)3 → Ir(acac)2 + acac", "log10 of a ceiling on the calculated channels' forward rate per second at 200, 300 and 400 °C": {"ωB97M-V": [-12.3, -6.2, -2.0], "PBE0-D3(BJ)": [-11.5, -5.6, -1.4], "r²SCAN-D4": [-12.6, -6.5, -2.2], "ωB97M(2)": [-14.3, -7.9, -3.4]}}, "B2H6": {"fastest_at_400_°C": "BH3 → BH + H2", "doubts": ["These are the rates of the route through single BH3 alone, and neither the vapour's rate nor a ceiling on it: at 300 °C it's mostly oligomers, which may decompose far faster by themselves.", "The splitting of B2H6 isn't counted as decomposition. In ωB97M-V, under 0.1% of the formula units in 10 Pa are single BH3 at 100 °C, and 12.3% at 400 °C. The total lacks their reactions with each other, and the oligomers' own channels."], "log10 of the calculated channels' forward rate per second at 200, 300 and 400 °C": {"ωB97M-V": [-31.9, -23.5, -17.6], "PBE0-D3(BJ)": [-34.6, -25.7, -19.4], "r²SCAN-D4": [-33.9, -25.1, -19.0], "ωB97M(2)": [-32.9, -24.3, -18.2], "CCSD(T)": [-30.6, -22.4, -16.6]}}}}, "simulated_growth": {"about": "Simulated every 25 °C. Growth is the metal's atoms a nm² in the last cycle, and counts from 0.15. It's unlimited, as in chemical vapour deposition, if it's over 30 or if a dose of the precursor by itself still deposits over a quarter as much after 200 to 1,900 s of it, on the shared steps, which lack any traps or routes that this cycle's add. That deposit may then still be changing, by tenfold or more. What one reactant deposits otherwise is named at about that share, and etching is a net loss of the metal. Such rates assume an endless supply of gas. Self-limited growth needn't be saturated, since the cycle may clear the residues that stop a reactant by itself. A window is where growth is self-limited, the metal's share of the deposit is within 9 at.% of the film's, the precursor doesn't go on depositing with its residues, and no foreign solid is named. One is named only if it's favoured at the end of every dose (in unlimited growth, of the precursor's), among the elements and the incomplete set of compounds, nearly all binary, that were calculated. The face also has to hold over one atom a nm² of each of its foreign elements, even if only in whole ligands, so a solid may be favoured within a window too. Of several, the one that gains most for each of its atoms is named, though another may be more stable. All four functionals put every checked deposition from a halide, a carbonyl or RuO4 too far uphill, by about half of its enthalpy's mean size, so a lack of growth, or etching, may be false even where they agree.", "doubt": "In the model all sites are alike, and each fragment and top has the best place that was found, so on this face every site can act as the step's edge, and the terraces have no paths of their own. The precursor's carbon has no sink in the model's main runs, so any that stays shuts the face, and limits the growth by assumption. A lack of deposition by the precursor alone, or a window's upper end, is therefore no sign that it's stable. In the other limit, if its carbon can also become graphite with no barrier, which may be too easy, the precursor alone first goes on depositing at 250 °C in rev-vdW-DF2. Only bare C atoms and chains become graphite, so any other fragments can jam the face, and delay that by over 100 K. Near or below the simulated amounts of B*, DFT's layers rebuild the face or react, so their saturation is unsure, and a real face may go on reacting.", "rev-vdW-DF2": {"outcomes": {"50 to 100 °C": "no growth of Ir, with solid B13C2 favoured", "125 to 650 °C": "no growth of Ir, with solid B favoured"}, "°C": [100, 150, 200, 250, 300, 350, 400], "Ir in a cycle": [0, 0, 0, 0, 0, 0, 0], "Ir from the precursor alone, with no sink for its carbon": [0, 0, 0, 0, 0, 0, 0], "Ir from the precursor alone, if its residues can form solids, and its carbon graphite, with no barrier": [0, 0, 0.024, 0.55, 4.5, 26, 120], "C left in broken ligands by its first dose": [14, 14, 12, 8.1, 7.8, 7.7, 7.5], "at_400_°C_where_the_cycles_give_no_growth": {"left_on_each_nm2": {"B*": 25, "C2*": 4.4}, "most_limiting_step": "The face is still slowly filling with C, of which the doses remove less than they bring."}}, "r²SCAN+rVV10": {"outcomes": {"50 °C": "no growth of Ir, with solid C favoured", "75 to 100 °C": "no growth of Ir, with solid B13C2 favoured", "125 to 650 °C": "no growth of Ir, with solid B favoured"}, "°C": [100, 150, 200, 250, 300, 350, 400], "Ir in a cycle": [0, 0, 0, 0, 0, 0, 0], "Ir from the precursor alone, with no sink for its carbon": [0, 0, 0, 0, 0, 0, 0], "Ir from the precursor alone, if its residues can form solids, and its carbon graphite, with no barrier": [0, 0, 0.011, 0.15, 1.6, 13, 79], "C left in broken ligands by its first dose": [12, 14, 14, 12, 9.7, 11, 11], "at_400_°C_where_the_cycles_give_no_growth": {"left_on_each_nm2": {"B*": 25, "C2*": 5.5}, "most_limiting_step": "The face is still slowly filling with C, of which the doses remove less than they bring."}}, "optB88-vdW": {"outcomes": {"50 to 75 °C": "no growth of Ir, with solid B13C2 favoured", "100 to 650 °C": "no growth of Ir, with solid B favoured"}, "°C": [100, 150, 200, 250, 300, 350, 400], "Ir in a cycle": [0, 0, 0, 0, 0, 0, 0], "Ir from the precursor alone, with no sink for its carbon": [0, 0, 0, 0, 0, 0, 0], "Ir from the precursor alone, if its residues can form solids, and its carbon graphite, with no barrier": [0, 0.0056, 0.042, 0.84, 7.5, 50, 230], "C left in broken ligands by its first dose": [14, 14, 12, 8.3, 8.0, 7.7, 7.4], "at_400_°C_where_the_cycles_give_no_growth": {"left_on_each_nm2": {"B*": 25, "C2*": 4.5}, "most_limiting_step": "The face is still slowly filling with C, of which the doses remove less than they bring."}}, "RPBE": {"outcomes": {"50 °C": "no growth of Ir, with solid IrB favoured", "75 to 650 °C": "no growth of Ir, with solid B favoured"}, "°C": [100, 150, 200, 250, 300, 350, 400], "Ir in a cycle": [0, 0, 0, 0, 0, 0, 0], "Ir from the precursor alone, with no sink for its carbon": [0, 0, 0, 0, 0, 0, 0], "Ir from the precursor alone, if its residues can form solids, and its carbon graphite, with no barrier": [0, 0, 0, 0, 0, 0, 0], "C left in broken ligands by its first dose": [0, 0, 0, 0, 0, 0, 0], "at_400_°C_where_the_cycles_give_no_growth": {"left_on_each_nm2": {"B*": 24}}}, "rev-vdW-DF2, if every adsorbate crowds every other": {"50 °C": "no growth of Ir, with solid IrB favoured", "75 to 200 °C": "no growth of Ir, with solid C favoured", "225 to 650 °C": "no growth of Ir, with solid B favoured"}}, "one_simulated_cycle": {"about": "Cycle 100 of rev-vdW-DF2's simulation at 400 °C, on each nm². Only the largest amounts are given.", "doses": [{"dose": "Ir(acac)3", "gases_given_off_less_taken_up": {}, "left_after_its_purge": {"B*": 25, "C2*": 4.4}}, {"dose": "B2H6", "gases_given_off_less_taken_up": {}, "left_after_its_purge": {"B*": 25, "C2*": 4.4}}]}, "simulated_window_up_to_400_°C": {"rev-vdW-DF2": "none", "r²SCAN+rVV10": "none", "optB88-vdW": "none", "RPBE": "none", "agreement": "No functional has one.", "rev-vdW-DF2, if every adsorbate crowds every other": "none"}}